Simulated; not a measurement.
{"formula": "ScWN3", "space_group": "R3c", "property": "point defect", "of": {"defect": "Eu on Sc's site"}, "method": {"name": "HSE06 supercell at one k-point, with the atoms held where r²SCAN left them after a search in PBEsol, and corrected for its size", "program": "VASP 6.6.1, with our DFT code for the band gap and the permittivities, and pydefect 0.10.1 for the correction", "known_error": "Levels of a 4f shell weren't checked against measurement, but in r²SCAN Eu's lay 1.1 and 2.9 eV nearer the valence band, in two crystals, than an empirical model of spectra puts them."}, "notes": ["Charges from +4 to −2 were calculated, in a supercell of 80 atoms whose images lie 10.6 Å apart. There, at one mean-value k-point, away from Γ, VASP relaxed 24 defect structures with PBEsol, and then, with r²SCAN, the best at each charge that the defect held. A relaxation stops, often at its first step in the second functional, once it is predicted to gain under 4 meV more in the first or 8 meV in the second, and that gain is counted. One that runs out of steps may have up to 50 meV left. The size correction (after Kumagai and Oba) uses a static permittivity of 23 to 90 by axis.", "Each charge's spin was set by Hund's rule. An electron that might trap itself beside it wasn't sought.", "The remaining notes are on the crystal's structure and ground state.", "The gap in r²SCAN is typically 20 to 30% too narrow, by our tests.", "With spin–orbit coupling a gap in r²SCAN is usually too narrow, so it needn't be nearer the real one than the gap without."], "caution": "Some of these results are doubtful; see the notes after them.", "values": {"stable_charges": null, "transition_levels": null}, "structure": {"cell": {"a": 5.318, "c": 14.16}, "sites": [["Sc", "6a", 0, 0, 0], ["W", "6a", 0, 0, 0.2207], ["N", "18b", 0.0545, 0.3402, 0.2782]], "relaxed_in": "r²SCAN", "starting_structure": "a calculated one from the Alexandria database"}, "ground_state": {"method": "r²SCAN", "program": "our DFT code", "energy_above_hull_meV_per_atom": 49, "magnetic_order": "none"}, "notes_on_the_results": {"notes": ["VASP then ran HSE06 on four of the defect's structures and on the perfect cell, with the atoms held. Those are the states that were stable in r²SCAN or might become so, with any other spin that lay lowest in PBEsol but that neither of the two could hold, and the hybrid hasn't tested any other charge. The valence-band top is the perfect cell's highest level, moved by r²SCAN's step from its k-point to the true top, and the gap of 2.4 eV is HSE06's by our DFT code. These values leave out spin–orbit coupling, which narrows the ground state's gap by 0.11 eV.", "Its levels in HSE06 aren't settled, since not every run finished soundly.", "Counting from the valence-band top, the study from r²SCAN's energies, in the same gap, has (+1/0) at 0.63 eV; (0/−1) at 1.82 eV. Not all of that study's levels are settled.", "These further numbers aren't settled. By HSE06's own states, at +2 and 0, the charge is 0 throughout the gap."]}, "run_times": {"this_property": ["Our DFT code, r²SCAN single point (10 atoms, 108 k-points): 9 s on 4 vCPUs (AMD EPYC).", "Our DFT code, HSE06 single point with band energies (10 atoms, 108 k-points, bands at 4 k-points): 41 s on 16 vCPUs (AMD EPYC).", "Our DFT code, r²SCAN single point with band energies (10 atoms, 196 k-points, bands at 4 k-points): 10 s on 4 vCPUs (AMD EPYC).", "Our DFT code, r²SCAN DFPT Γ-point phonons, permittivity and Born charges with their ground state (10 atoms, 5×5×5 k-mesh, further k-points of its own for the field's response): 23 s on 16 vCPUs (AMD EPYC).", "pydefect, finite-size charge corrections, 26 runs: 2 to 3 s each on 4 vCPUs, summing to 58 s.", "Its runs, timed or not, include those on the perfect crystal, and the semilocal search for the defect's structures."]}}